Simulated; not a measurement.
{"formula": "Ba2NiPdIn4", "space_group": "Amm2", "property": "optical response and colour of a metal", "method": {"name": "r²SCAN", "program": "dft", "known_error": "In our tests on 21 metals, its reflectance near 633 nm missed the measured one by 4 percentage points in the median, but by 19 to 28 in copper, TiN and AuAl₂, and in an earlier test by 38 in VN."}, "notes": ["The spectrum is that of independent particles, without local fields or spin–orbit coupling. The free electrons' damping isn't calculated, but taken as 0.1 eV. The transitions between bands are smeared by 0.1 eV, and their lifetimes, which would smooth peaks and dips, are left out.", "A reflectance is a flat surface's at normal incidence, and the colour is that of its mirror reflection in daylight. They and ε are means over polarisations. The film is free-standing and has that mean ε, and the sunlight is AM1.5G. The sphere is far smaller than the wavelength, and a value for a range is a mean over photon energy.", "The lowest plasmon is taken as the first energy at which ε₁ rises through zero with an ε₂ under 2, or under 5 if that zero is sharp. The strongest peak of energy loss can lie far higher. Over 8 eV ε₁ often grazes zero, so the plasmon can be many eV wide, and another zero could have counted. Its energy hasn't been tested against measurement."], "values": {"unscreened_plasma_energy_of_free_electrons_eV": 3.5, "least_unscreened_plasma_energy_over_polarisations_eV": 3.26, "polarisation_of_plasmon_and_onset": "along b", "lowest_plasmon_eV": 10.44, "interband_onset_eV": null, "reflectance_percent": {"450 nm": 47, "550 nm": 47, "633 nm": 49, "650 nm": 50}, "permittivity_at_633_nm": {"ε1": -1.8, "ε2": 12}, "interband_ε2": {"0.5 eV": 60, "0.75 eV": 41, "1 eV": 32, "1.25 eV": 22, "1.5 eV": 16, "2 eV": 12, "3 eV": 11, "5 eV": 5.1}, "plasmonic_quality_−ε1/ε2_at_633_nm": 0.15, "colour_CIELAB": {"L*": 74, "a*": 0, "b*": 0, "C*": 0}, "sunlight_absorbed_by_an_opaque_piece_percent": 43, "daylight_through_a_10_nm_film_percent": 34, "width_of_hyperbolic_range_eV": 0.0, "absorption_of_a_small_sphere_in_water_um2_per_um3": {"400 to 700 nm": 21, "700 to 1350 nm": 7.3}, "mean_interband_ε2_from_800_to_2500_nm": 33}, "structure": {"cell": {"a": 7.92, "b": 4.498, "c": 11.995}, "sites": [["Ba", "2a", 0, 0, 0], ["Ba", "2b", 0.5, 0, 0.0876], ["Ni", "2a", 0, 0, 0.2671], ["Pd", "2b", 0.5, 0, 0.8184], ["In", "4c", 0.1847, 0, 0.7146], ["In", "4c", 0.2987, 0, 0.369]], "relaxed_in": "r²SCAN", "starting_structure": "a calculated one from the Open Quantum Materials Database"}, "ground_state": {"method": "r²SCAN", "program": "dft", "energy_above_hull_meV_per_atom": 45, "magnetic_order": "none"}, "notes_on_the_results": {"notes": ["The free electrons' plasma energy is 3.50 eV (3.5 along a, 3.7 along b and 3.3 along c). The plasmon is given for light polarised along b, where the crystal conducts best. That polarisation's ε₁ first rises through zero at 0.66 eV, but with an ε₂ of 41 that is too damped to count as a plasmon. The lowest zero that is sharp, or has little loss, is the plasmon at 10.44 eV.", "For light polarised along b, the ε₂ of the transitions between bands is already over 1 at 0.3 eV, the lowest energy that is looked at, so no onset is given. A clear window, in which it stays under 1 just above the plasmon, is looked for only where the plasmon lies under 5 eV.", "At 633 nm, by axis, ε is 0.80 + 12i along a, −1.8 + 13i along b and −4.3 + 12i along c. Depending on the polarisation, it reflects 44% along a, 50% along b and 54% along c, a contrast of 10 points.", "The absorption of a small sphere of it in water has no strong, clear peak between 0.5 and 5 eV, but rises to 90 μm² per μm³ by 5 eV. The sphere's plasmon needs ε₁ near −3.5 and a small ε₂.", "From 1.90 eV to 2.56 eV, ε₁ is negative for one polarisation and positive for another, and that is the widest of several such stretches. But to count as hyperbolic it has to be larger in size than ε₂ in both, and no such range is 0.05 eV wide. Within that stretch it comes nearest at 2.21 eV, where ε is 3.4 + 14i along a, 0.96 + 13i along b and −2.6 + 11i along c."]}, "run_times": {"this_property": ["r²SCAN single point with independent-particle optics (8 atoms, 300 k-points, 135 bands, k·p interpolation between the k-points): 2.2 min on 4 vCPUs (AMD EPYC)."]}}